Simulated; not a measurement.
{"formula": "DyErGeCl2", "space_group": "P3m1", "property": "effective masses", "method": {"name": "r²SCAN+rVV10 without spin–orbit coupling or phonons, as the bare bands' conductivity masses, averaged over each edge's carriers at 300 K", "program": "Our DFT code and BoltzTraP2 26.3.1"}, "notes": ["A carrier's mass is the harmonic mean over directions.", "The distance to the next band is the least at one k-point, among the states within 0.1 eV of the edge.", "Real 4f levels, which are left out, can lie within the gap, and then take the place of a band edge.", "Spin–orbit coupling splits a degenerate valence top, and can make the holes' density-of-states mass lighter.", "The remaining notes are on the crystal's structure and ground state.", "Dy and Er are calculated as trivalent, with their 4f electrons held in the core, so those moments and levels are left out. Their PAW files are pslibrary's, regenerated with an added f projector that was set by agreement with VASP.", "Dy is really divalent in salts such as its diiodide, but is held trivalent here. So this crystal may really lie above a mixture that holds Dy²⁺."], "caution": "Some of these results are doubtful; see the notes after them.", "values": {"electron_mass_mₑ": 0.28, "electron_masses_by_direction_mₑ": {"in the ab plane": 0.21, "along c": 0.97}, "electron_density_of_states_mass_mₑ": 0.98, "effective_density_of_conduction_states_at_300_K_per_cm3": 2.4e+19, "conduction_bottom_at": "M", "distance_to_the_next_conduction_band_eV": 2.45, "hole_mass_mₑ": 0.95, "hole_masses_by_direction_mₑ": {"in the ab plane": 0.65, "along c": 17}, "hole_density_of_states_mass_mₑ": 2.3, "effective_density_of_valence_states_at_300_K_per_cm3": 8.7e+19, "valence_top_at": "Γ", "distance_to_the_next_valence_band_eV": 0.0}, "structure": {"cell": {"a": 4.031, "c": 9.104}, "sites": [["Dy", "1a", 0, 0, 0], ["Er", "1b", "1/3", "2/3", 0.35], ["Ge", "1c", "2/3", "1/3", 0.1766], ["Cl", "1a", 0, 0, 0.5177], ["Cl", "1b", "1/3", "2/3", 0.829]], "relaxed_in": "r²SCAN+rVV10", "starting_structure": "a calculated one from the Open Quantum Materials Database"}, "ground_state": {"method": "r²SCAN+rVV10", "program": "our DFT code", "energy_above_hull_meV_per_atom": 0, "magnetic_order_without_4f_moments": "none"}, "notes_on_the_results": {"notes": ["Two bands meet at the valence top, to within 5 meV.", "The gap of these bands, 0.16 eV, is well under HSE06's, 0.36, so a light band's mass is probably too light.", "The remaining notes are on the crystal's structure and ground state.", "In r²SCAN+rVV10, a gap as narrow as this crystal's is often half the real one, or less."], "on_the_method": {"known_error": "These bands' gap is far from HSE06's, which our tests don't cover, and a light band's mass can then be off by a factor of two or more."}}, "run_times": {"this_property": ["Our DFT code, r²SCAN+rVV10 single point with band energies, 2 runs (5 atoms, 243 k-points): 19 s (bands at 58 k-points) and 38 s (bands at 202 k-points) on 4 vCPUs (Intel Xeon).", "Our DFT code, r²SCAN+rVV10 single point with band energies, 3 runs (5 atoms, 243 k-points): from 8 s (bands at 247 k-points) to 19 s (bands at 320 k-points) on 16 vCPUs (Intel Xeon), summing to 39 s.", "BoltzTraP2, band interpolation and Boltzmann transport (5 atoms, 3 bands, 467 irreducible k-points): 8 s on 4 vCPUs (AMD EPYC).", "Together these used 15 vCPU-minutes."]}}